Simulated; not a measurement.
{"material": "Cmcm CaTi₂O₄(001) on Fm-3m Ni(111)", "family": "joints between two conductors", "design": {"substrate": "Ni", "film": "CaTi2O4", "fit": 1}, "method": "Our DFT code. r²SCAN+rVV10 with PAW at 480 eV and a dipole correction, on two stoichiometric slabs that meet at one interface, in vacuum. Each slab is about 12 Å thick. The learned potential PET-MAD, with D3, thins the strained film, relaxes each slab's far face, and searches the placings of a few stored endings. It moves a magnetic metal, and some other magnets, only as a whole, and those thin as a usual metal does. For up to three pairs of endings, DFT then relaxes up to 6 Å on each side of the interface, with the rest of the film rigid, and the same atoms of each slab alone. The values are those of the pair with the highest work of separation less the cost of its two cuts, which is the potential's less what the bare slabs gain in DFT. The crystals were relaxed once beforehand in VASP's r²SCAN+rVV10, and PET-MAD ranked their faces.", "check_against_measurements": {"summary": "The works were compared with published values for 30 pairs. The 6 pairs of solid elements, whose values rest on estimated surface energies, were 0.27 J/m² off (root mean square), but the 24 of a metal on a carbide, nitride or boride, mostly measured as liquid drops and then raised by 28% (the median by which the solid metals' calculated surface energies exceed their liquids' measured surface tensions), were 1.3 J/m² too high on average, and their differences hardly beat predicting none (1.15 against 1.26 J/m²). The work functions of 41 faces, nearly all of elements, were 0.31 eV off, and 0.11 eV too low on average. Works between other compounds, and the distance, are unchecked. About a fifth of the library was added after this comparison: most of its magnets, ordered alloys and semimetals, every crystal of over 24 atoms, and those with Pr, Nd or a noble gas.", "properties": {"work of separation": {"bar": "missed, with an error in a change of 1.18 J/m², against a bar of 0.45 and 1.44 for predicting no change", "least_change_taken_as_resolved": "1.45 J/m²"}, "contact potential": {"bar": "missed, with an error in a change of 0.41 eV, against a bar of 0.30 and 0.82 for predicting no change", "least_change_taken_as_resolved": "0.45 eV"}}}, "no_result": "The electrons did not reach self-consistency.", "run_times": ["structure search with the learned potential PET-MAD and D3 (111 atoms): 122 s on 16 vCPUs (Intel Xeon).", "r²SCAN+rVV10 relaxation of a slab in our DFT code, 4 runs (63 to 111 atoms): 209 to 19,446 s each on 16 vCPUs (AMD EPYC, Intel Xeon).", "r²SCAN+rVV10 single point of a slab in our DFT code, with no result: 17,335 s on 60 vCPUs (AMD EPYC).", "r²SCAN+rVV10 relaxation of a slab in our DFT code (111 atoms): 6,588 s on 16 vCPUs (AMD EPYC).", "r²SCAN+rVV10 relaxation of a slab in our DFT code (48 atoms): 44 s on 16 vCPUs (AMD EPYC).", "r²SCAN+rVV10 single point of a slab in our DFT code (48 atoms): 73 s on 16 vCPUs (AMD EPYC).", "r²SCAN+rVV10 single point of a slab in our DFT code, 2 runs (63 atoms): 169 to 179 s each on 16 vCPUs (AMD EPYC).", "r²SCAN+rVV10 single point of a slab in our DFT code (111 atoms): 1,217 s on 60 vCPUs (Intel Xeon)."]}